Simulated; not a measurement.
{"formula": "La2Mg6In3", "space_group": "P-62m", "property": "electric field gradients and quadrupole couplings", "method": {"name": "r²SCAN", "program": "dft", "known_error": "In our tests on 74 crystals, 83 quadrupole couplings of various elements lay typically 10% from the measured ones, and within 25% four times in five, though small ones can be far off."}, "notes": ["The gradients are for atoms at rest. Vzz is the tensor's principal value of largest size. A coupling is the size of eQVzz/h, for the isotope's tabulated quadrupole moment Q (Stone, IAEA, INDC(NDS)-0833, 2021). A site's number counts its element's sites in the structure's order.", "Spin–orbit coupling is left out, which can move the gradients at and beside In. In our tests it moved some heavy elements' by next to nothing, and Bi's in Bi₂Se₃ by over half."], "caution": "Some of these results are doubtful; see the notes after them.", "structure": {"cell": {"a": 8.541, "c": 4.692}, "sites": [["La", "2c", "1/3", "2/3", 0], ["Mg", "3f", 0.2039, 0, 0], ["Mg", "3g", 0.7244, 0, 0.5], ["In", "3g", 0.3926, 0, 0.5]], "relaxed_in": "r²SCAN", "starting_structure": "a calculated one from the Alexandria database"}, "values": {"sites": {"La": {"Vzz_1e21_V_per_m2": -3.69, "asymmetry": 0.0, "isotope": "139La", "quadrupole_coupling_size_MHz": 18.4, "highest_NQR_line_MHz": 3.93}, "Mg1": {"Vzz_1e21_V_per_m2": 0.65, "asymmetry": 0.76, "isotope": "25Mg", "quadrupole_coupling_size_MHz": 3.13, "highest_NQR_line_MHz": 0.863}, "Mg2": {"Vzz_1e21_V_per_m2": -0.99, "asymmetry": 0.07, "isotope": "25Mg", "quadrupole_coupling_size_MHz": 4.75, "highest_NQR_line_MHz": 1.42}, "In": {"Vzz_1e21_V_per_m2": -6.99, "asymmetry": 0.34, "Vzz_axis": "along c", "isotope": "115In", "quadrupole_coupling_size_MHz": 130, "highest_NQR_line_MHz": 21.5}}}, "ground_state": {"method": "r²SCAN", "program": "dft", "energy_above_hull_meV_per_atom": 72, "magnetic_order": "none"}, "notes_on_the_results": {"notes": ["By Löwdin's projections, In's p orbital along the axis of Vzz holds 1.14 electrons, and the two across it 1.08 each on average. These counts move charge from anions to cations, so they compare only between sites with like neighbours, and to about 0.03 electron. In our tests an imbalance of under 0.2 electron followed the gradient poorly.", "At La, Mg1 and Mg2, a coarser mesh of k-points may change the gradient by up to a quarter, or by 0.04 × 10²¹ V/m² where it is small."]}, "run_times": {"this_property": ["r²SCAN single point with electric field gradients (11 atoms, 896 k-points): 17 s on 16 vCPUs (AMD EPYC).", "r²SCAN single point with electric field gradients (11 atoms, 396 k-points): 38 s on 4 vCPUs (Intel Xeon).", "r²SCAN single point (11 atoms, 396 k-points): 42 s on 4 vCPUs (AMD EPYC).", "Together these used 9.9 vCPU-minutes."]}}